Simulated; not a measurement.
{"formula": "Cs2RuO4", "space_group": "Pnma", "property": "orbital make-up of the electronic states", "method": {"name": "r²SCAN, with Löwdin's projections of the states", "program": "our DFT code", "known_error": "In our tests on 61 crystals, our DFT code and VASP agreed within 0.05 eV on a centre and 1 point on a share nine times in ten, but another choice of orbitals often changes a share by 10 to 60% of itself, and typically moves a centre by 0.1 eV, or by 0.3 for an early metal's d and 0.7 for a metal's p."}, "notes": ["Our DFT code projects the states on free atoms' orbitals, made orthogonal by Löwdin's method, and our own script averages over energy, so counts and shares are approximate.", "A shell's centre is the mean energy of the middle 80% of its filled states, over all its element's atoms, and its marks are the means around their 10% and 90% points. Its count includes its share of the bonds, so a formally empty shell has one too.", "What a shell has below the lowest energy that is counted, as in the 2s bands of N, O and F, is left out, so its count can be short.", "Energies are from the valence-band top, and states are counted down to −12 eV, or −17 for Cs 5p. A shell may have gaps between its marks, so its centre is a mean and needn't be a level. Weight in a distant band can pull a mark far out, and the centre too.", "The shares of the highest filled and the lowest empty state are means over any states that are degenerate with them. Those within 0.3 eV can differ, since a flatter band nearby can outweigh that state.", "The rest of the states lies in shells that aren't named, such as most elements' outer s, or in no orbital, as between the atoms. Most metals' empty p shells aren't projected on, so their neighbours' counts and shares take in part of that weight.", "The empty d shell of Cs isn't projected on, so the other atoms' shares take in part of that weight.", "These states are calculated without spin–orbit coupling, which would split Cs 5p.", "The remaining notes are on the crystal's structure and ground state.", "r²SCAN can choose the wrong magnetic order, or give one to a crystal that really has none."], "caution": "The crystal's structure or ground state is in some doubt; see the notes after the results.", "structure": {"cell": {"a": 8.529, "b": 6.462, "c": 11.503}, "sites": [["Cs", "4c", 0.0105, 0.25, 0.2033], ["Cs", "4c", 0.3351, 0.25, 0.914], ["Ru", "4c", 0.2749, 0.25, 0.5787], ["O", "4c", 0.2029, 0.25, 0.4334], ["O", "4c", 0.4815, 0.25, 0.5826], ["O", "8d", 0.1986, 0.0261, 0.6477]], "relaxed_in": "r²SCAN", "starting_structure": "a calculated one from the Materials Project"}, "values": {"filled_shells": {"Cs 5p": {"electrons_per_atom": 5.9, "centre_eV": -8.17, "lower_mark_eV": -8.6, "upper_mark_eV": -7.1}, "Ru 4d": {"electrons_per_atom": 5.5, "centre_eV": -5.65, "lower_mark_eV": -6.7, "upper_mark_eV": -1.3}, "O 2p": {"electrons_per_atom": 4.8, "centre_eV": -3.69, "lower_mark_eV": -6.3, "upper_mark_eV": -1.7}}, "shares_within_0.3_eV_of_the_valence_band_top_percent": {"O 2p": 58, "Ru 4d": 37, "the rest": 4}, "shares_within_0.3_eV_of_the_conduction_band_bottom_percent": {"Ru 4d": 48, "O 2p": 47, "the rest": 6}, "shares_of_the_highest_filled_state_percent": {"O 2p": 59, "Ru 4d": 37, "the rest": 4}, "shares_of_the_lowest_empty_state_percent": {"Ru 4d": 48, "O 2p": 45, "the rest": 7}}, "ground_state": {"method": "r²SCAN", "program": "our DFT code", "energy_above_hull_meV_per_atom": 0, "magnetic_order": "antiferromagnetic"}, "notes_on_the_results": {"notes": ["The highest energy at which Cs 5p holds most of the states is −7.68 eV, and the next band begins 1.15 eV above that.", "The remaining notes are on the crystal's structure and ground state.", "Without a U, the gap in r²SCAN of a compound with moments on an open d shell can be several times too narrow.", "The ground state leaves out spin–orbit coupling, which is strong on Ru, and can change or remove the moments, and with them the order and any gap."]}, "run_times": {"this_property": ["Our DFT code, r²SCAN single point with density of states (56 atoms, 3×3×3 k-mesh, 175-point k-mesh for the density of states, spin-polarised): 5.4 min on 16 vCPUs (AMD EPYC)."]}}